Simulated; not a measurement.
{"formula": "WMo3Se2S6", "space_group": "P-6m2", "property": "point defect", "of": {"defect": "S vacancy", "site": ["S", "2g", 0, 0, 0.3072]}, "method": {"name": "HSE06 supercell at one k-point, with the atoms held where r²SCAN+rVV10 left them after a search in PBEsol, and corrected for its size", "program": "VASP 6.6.1, with our DFT code for the band gap and the permittivities, and pydefect 0.10.1 for the correction", "known_error": "Seven anion vacancies' levels were 0.5 eV from measured ones on average."}, "notes": ["VASP then ran HSE06 on three of the defect's structures and on the perfect cell, with the atoms held. Those are the states that were stable in r²SCAN or might become so, and the hybrid hasn't tested any other charge. The valence-band top is the perfect cell's highest level, moved by r²SCAN's step from its k-point to the true top, and the gap of 1.2 eV is HSE06's by our DFT code. These values leave out spin–orbit coupling, which hardly changes the ground state's gap."], "caution": "Some of these results are doubtful; see the notes after them.", "structure": {"cell": {"a": 3.203, "c": 25.239}, "sites": [["W", "1a", 0, 0, 0], ["Mo", "1b", 0, 0, 0.5], ["Mo", "2h", "1/3", "2/3", 0.2459], ["Se", "2h", "1/3", "2/3", 0.4329], ["S", "2g", 0, 0, 0.1846], ["S", "2g", 0, 0, 0.3072], ["S", "2h", "1/3", "2/3", 0.0615]], "relaxed_in": "r²SCAN+rVV10", "starting_structure": "a calculated one from the Alexandria database"}, "values": {"stable_charges": null, "transition_levels": null}, "ground_state": {"method": "r²SCAN+rVV10", "program": "our DFT code", "energy_above_hull_meV_per_atom": 10, "magnetic_order": "none"}, "notes_on_the_results": {"notes": ["Charges from +2 to −2 were calculated, in a supercell of 108 atoms whose images lie 9.6 Å apart. There, at one mean-value k-point, away from Γ, VASP relaxed eleven defect structures with PBEsol, and then, with r²SCAN+rVV10, the best at each charge that the defect held. A relaxation stops, often at its first step in the second functional, once it is predicted to gain under 4 meV more in the first or 8 meV in the second, and that gain is counted. One that runs out of steps may have up to 50 meV left. The size correction (after Kumagai and Oba) uses a static permittivity taken as 6.0 to 15.0 by axis. In our DFT code's perturbation theory with r²SCAN a polar vibration is too near zero in frequency to fix the permittivity, and that vibration is taken as real and very soft. Of three sites it is on the one that is lowest at a charge of +2, by 0.03 and 0.29 eV in PBEsol. Its other charges were started only there, and on another site its levels may differ.", "Its levels in HSE06 aren't settled, since not every run finished soundly.", "Counting from the valence-band top, the study from r²SCAN+rVV10's energies, in the same gap, has (0/−1) at 0.85 eV; (−1/−2) at 1.00 eV.", "These further numbers aren't settled. By HSE06's own states, at 0 and −1, (0/−1) lies 0.38 eV below the conduction-band bottom.", "The remaining notes are on the crystal's structure and ground state.", "The crystal's relaxation began in space group P3m1 with 12 atoms in the primitive cell, and ended within 0.03 Å of the higher symmetry of space group P-6m2.", "At its size, the gap in r²SCAN+rVV10 is typically 20 to 40% too narrow, by our tests, and can be under half the real one."]}, "run_times": {"this_property": ["Our DFT code, r²SCAN single point, 2 runs (12 atoms): 10 s (49 k-points) and 20 s (288 k-points) on 4 vCPUs (AMD EPYC).", "Our DFT code, r²SCAN single point with band energies (12 atoms, 200 k-points, bands at 91 k-points): 13 s on 16 vCPUs (AMD EPYC).", "Our DFT code, r²SCAN single point with band energies (12 atoms, 200 k-points, bands at 13 k-points): 20 s on 4 vCPUs (AMD EPYC).", "Our DFT code, HSE06 single point with band energies (12 atoms, 162 k-points, bands at 2 k-points): 3.8 min on 16 vCPUs (AMD EPYC).", "Our DFT code, HSE06 single point (12 atoms, 162 k-points): 1.7 min on 16 vCPUs (AMD EPYC).", "Our DFT code, r²SCAN single point with band energies (12 atoms, 162 k-points, bands at 4 k-points): 11 s on 4 vCPUs (AMD EPYC).", "Our DFT code, r²SCAN DFPT Γ-point phonons, permittivity and Born charges with their ground state (12 atoms, 200 k-points, further k-points of its own for the field's response): 63 s on 16 vCPUs (AMD EPYC).", "pydefect, finite-size charge corrections, 12 runs: 2 to 3 s each on 4 vCPUs (Intel Xeon), summing to 26 s.", "Its runs, timed or not, include those on the perfect crystal, and the semilocal search for the defect's structures."]}}